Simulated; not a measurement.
{"formula": "SrAu2Al3", "space_group": "C2/m", "property": "optical response and colour of a metal", "method": {"name": "r²SCAN", "program": "dft", "known_error": "In our tests on 21 metals, its reflectance near 633 nm missed the measured one by 4 percentage points in the median, but by 19 to 28 in copper, TiN and AuAl₂, and in an earlier test by 38 in VN."}, "notes": ["The spectrum is that of independent particles, without local fields or spin–orbit coupling. The free electrons' damping isn't calculated, but taken as 0.1 eV. The transitions between bands are smeared by 0.1 eV, and their lifetimes, which would smooth peaks and dips, are left out.", "A reflectance is a flat surface's at normal incidence, and the colour is that of its mirror reflection in daylight. They and ε are means over polarisations. The film is free-standing and has that mean ε, and the sunlight is AM1.5G. The sphere is far smaller than the wavelength, and a value for a range is a mean over photon energy. The dip is the lowest clear local minimum from 390 to 750 nm, and its place is only rough.", "r²SCAN puts the filled d bands of Au too high, so any transitions from them begin too low, in a true metal by some tenths of an eV.", "The lowest plasmon is taken as the first energy at which ε₁ rises through zero with an ε₂ under 2, or under 5 if that zero is sharp. The strongest peak of energy loss can lie far higher. Over 8 eV ε₁ often grazes zero, so the plasmon can be many eV wide, and another zero could have counted. Its energy hasn't been tested against measurement."], "values": {"unscreened_plasma_energy_of_free_electrons_eV": 4.53, "least_unscreened_plasma_energy_over_polarisations_eV": 3.25, "polarisation_of_plasmon_and_onset": "in the direction in which the crystal conducts best", "lowest_plasmon_eV": 13.21, "interband_onset_eV": null, "reflectance_percent": {"450 nm": 46, "550 nm": 52, "633 nm": 62, "650 nm": 63}, "permittivity_at_633_nm": {"ε1": -6.9, "ε2": 14}, "dip_in_reflectance": {"wavelength_nm": 470, "reflectance_percent": 45}, "interband_ε2": {"0.5 eV": 82, "0.75 eV": 52, "1 eV": 30, "1.25 eV": 23, "1.5 eV": 18, "2 eV": 13, "3 eV": 13, "5 eV": 4.7}, "plasmonic_quality_−ε1/ε2_at_633_nm": 0.5, "colour_CIELAB": {"L*": 78, "a*": 6, "b*": 7, "C*": 10}, "sunlight_absorbed_by_an_opaque_piece_percent": 36, "daylight_through_a_10_nm_film_percent": 36, "width_of_hyperbolic_range_eV": 0.0, "absorption_of_a_small_sphere_in_water_um2_per_um3": {"400 to 700 nm": 21, "700 to 1350 nm": 4.9}, "mean_interband_ε2_from_800_to_2500_nm": 37}, "structure": {"cell": {"a": 15.38, "b": 4.301, "c": 8.423, "beta": 112.97}, "sites": [["Sr", "4i", 0.147, 0, 0.0831], ["Au", "4i", 0.1708, 0, 0.6242], ["Au", "4i", 0.4864, 0, 0.8234], ["Al", "4i", 0.015, 0, 0.3466], ["Al", "4i", 0.3239, 0, 0.5602], ["Al", "4i", 0.3785, 0, 0.2707]], "relaxed_in": "r²SCAN", "starting_structure": "a calculated one from the Alexandria database"}, "ground_state": {"method": "r²SCAN", "program": "dft", "energy_above_hull_meV_per_atom": 75, "magnetic_order": "none"}, "notes_on_the_results": {"notes": ["The free electrons' plasma energy is 4.53 eV (5.6 along b, 4.5 at 21° from a and 3.2 at 44° from c). The plasmon is given for light polarised in the direction in which the crystal conducts best. That polarisation's ε₁ first rises through zero at 2.45 eV, but with an ε₂ of 10 that is too damped to count as a plasmon. The lowest zero that is sharp, or has little loss, is the plasmon at 13.21 eV.", "Up to 8 eV, the mean ε₂ of the transitions between bands has a local peak of 13 at 2.9 eV. For light polarised in the direction in which the crystal conducts best, the ε₂ of the transitions between bands is already over 1 at 0.3 eV, the lowest energy that is looked at, so no onset is given. A clear window, in which it stays under 1 just above the plasmon, is looked for only where the plasmon lies under 5 eV.", "At 633 nm, by axis, ε is −11 + 15i at 8° from a, −8.5 + 8.2i along b and −0.95 + 19i nearly perpendicular to the ab plane. Depending on the polarisation, the reflectance runs from 55 to 67%, a contrast of 12 points.", "The absorption of a small sphere of it in water has no strong, clear peak between 0.5 and 5 eV, but rises to 118 μm² per μm³ by 5 eV. The sphere's plasmon needs ε₁ near −3.5 and a small ε₂.", "From 1.04 eV to 1.86 eV, ε₁ is negative for one polarisation and positive for another, and that is the widest of several such stretches. But to count as hyperbolic it has to be larger in size than ε₂ in both, and no such range is 0.05 eV wide. Within that stretch it comes nearest at 1.16 eV, where ε is −35 + 21i along b and 4.2 + 23i at 47° from c.", "The remaining notes are on the crystal's structure and ground state.", "Another structure of this formula, one from Alexandria in space group C2/m too but with its atoms arranged differently, lies 49 meV per atom below the crystal."]}, "run_times": {"this_property": ["r²SCAN single point with independent-particle optics (12 atoms, 225 k-points, 142 bands, k·p interpolation between the k-points): 73 s on 16 vCPUs (Intel Xeon)."]}}